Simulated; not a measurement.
{"formula": "Tl5YTe4", "space_group": "C2/m", "property": "electric field gradients and quadrupole couplings", "method": {"name": "r²SCAN+rVV10", "program": "dft", "known_error": "In our tests on 74 crystals, 83 quadrupole couplings of various elements lay typically 10% from the measured ones, and within 25% four times in five, though small ones can be far off."}, "notes": ["The gradients are for atoms at rest. Vzz is the tensor's principal value of largest size. A site's number counts its element's sites in the structure's order.", "Spin–orbit coupling is left out, which can move the gradients at and beside Tl and Te. In our tests it moved some heavy elements' by next to nothing, and Bi's in Bi₂Se₃ by over half.", "We haven't compared a gradient at Tl1, Tl2 and Tl3 with measurement, so the known error doesn't cover it.", "The remaining notes are on the crystal's structure and ground state.", "With spin–orbit coupling a gap in r²SCAN+rVV10 is usually too narrow, so it needn't be nearer the real one than the gap without."], "caution": "The crystal's structure or ground state is in some doubt; see the notes after the results.", "values": {"sites": {"Tl1": {"Vzz_1e21_V_per_m2": 15.0, "asymmetry": 0.01}, "Tl2": {"Vzz_1e21_V_per_m2": -4.78, "asymmetry": 0.2}, "Tl3": {"Vzz_1e21_V_per_m2": 7.16, "asymmetry": 0.51}, "Y": {"Vzz_1e21_V_per_m2": 1.03, "asymmetry": 0.8}, "Te1": {"Vzz_1e21_V_per_m2": -14.2, "asymmetry": 0.14, "Vzz_axis": "towards a neighbouring Y"}, "Te2": {"Vzz_1e21_V_per_m2": 13.0, "asymmetry": 0.21, "Vzz_axis": "towards a neighbouring Tl"}}}, "structure": {"cell": {"a": 18.61, "b": 4.571, "c": 8.895, "beta": 114.66}, "sites": [["Tl", "2a", 0, 0, 0], ["Tl", "4i", 0.2742, 0, 0.3847], ["Tl", "4i", 0.3584, 0, 0.9928], ["Y", "2c", 0, 0, 0.5], ["Te", "4i", 0.165, 0, 0.7853], ["Te", "4i", 0.4475, 0, 0.6725]], "relaxed_in": "r²SCAN+rVV10", "starting_structure": "a calculated one from the Alexandria database"}, "ground_state": {"method": "r²SCAN+rVV10", "program": "dft", "energy_above_hull_meV_per_atom": 46, "magnetic_order": "none"}, "notes_on_the_results": {"notes": ["By Löwdin's projections, Te1's p orbital along the axis of Vzz holds 1.56 electrons, and the two across it 1.42 each on average; Te2's p orbital along the axis of Vzz holds 1.41 electrons, and the two across it 1.56 each on average. These counts move charge from anions to cations, so they compare only between sites with like neighbours, and to about 0.03 electron. In our tests an imbalance of under 0.2 electron followed the gradient poorly.", "The remaining notes are on the crystal's structure and ground state.", "In r²SCAN+rVV10, a gap as narrow as this crystal's is often half the real one, or less."]}, "run_times": {"this_property": ["r²SCAN+rVV10 single point with electric field gradients (10 atoms, 135 k-points): 6 s on 16 vCPUs (AMD EPYC).", "r²SCAN+rVV10 single point (10 atoms, 135 k-points): 16 s on 16 vCPUs (Intel Xeon).", "Together these used 5.9 vCPU-minutes."]}}